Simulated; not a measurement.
{"formula": "La3Mn2Sb3O14", "space_group": "R-3m", "property": "electric field gradients and quadrupole couplings", "method": {"name": "r²SCAN+U (U = 1.7 eV on Mn)", "program": "dft", "known_error": "In our tests on 74 crystals, none a known magnet or with a U, 83 quadrupole couplings lay typically 10% from the measured ones, but small ones can be far off, and in four salts with nearly degenerate d orbitals Fe's Mössbauer splittings were mostly 1.6 to 3 times too large."}, "notes": ["The gradients are for atoms at rest. Vzz is the tensor's principal value of largest size. A coupling is the size of eQVzz/h, for the isotope's tabulated quadrupole moment Q (Stone, IAEA, INDC(NDS)-0833, 2021). A site's number counts its element's sites in the structure's order.", "Spin–orbit coupling is left out, which can move the gradients at and beside Sb. In our tests it moved some heavy elements' by next to nothing, and Bi's in Bi₂Se₃ by over half.", "The gradients are those of the magnetic state, whose order, uneven filling of the orbitals or slight distortion can give a site a gradient or an asymmetry that the structure's symmetry forbids. Where it makes a site's atoms differ, the largest is given. An NQR line leaves out the hyperfine field of that order, which would split it.", "The remaining notes are on the crystal's structure and ground state.", "In our tests on oxides of divalent Mn or Ni, the gap in r²SCAN with a U was mostly too narrow, by up to 1.8 eV.", "r²SCAN+U can choose the wrong magnetic order, or give one to a crystal that really has none."], "caution": "Some of these results are doubtful; see the notes after them.", "structure": {"cell": {"a": 7.566, "c": 17.813}, "sites": [["La", "9d", 0.5, 0, 0.5], ["Mn", "3a", 0, 0, 0], ["Mn", "3b", 0, 0, 0.5], ["Sb", "9e", 0.5, 0, 0], ["O", "6c", 0, 0, 0.1131], ["O", "18h", 0.1312, 0.8688, 0.6852], ["O", "18h", 0.1472, 0.8528, 0.4415]], "relaxed_in": "r²SCAN+U (U = 1.7 eV on Mn)", "starting_structure": "a calculated one from the Materials Project"}, "values": {"sites": {"La": {"Vzz_1e21_V_per_m2": 8.83, "asymmetry": 0.94, "isotope": "139La", "quadrupole_coupling_size_MHz": 44.0, "highest_NQR_line_MHz": 8.54}, "Mn1": {"Vzz_1e21_V_per_m2": -13.6, "asymmetry": 0.0, "isotope": "55Mn", "quadrupole_coupling_size_MHz": 109, "highest_NQR_line_MHz": 32.6}, "Mn2": {"Vzz_1e21_V_per_m2": 3.48, "asymmetry": 0.0, "isotope": "55Mn", "quadrupole_coupling_size_MHz": 27.8, "highest_NQR_line_MHz": 8.34}, "Sb": {"Vzz_1e21_V_per_m2": -15.3, "asymmetry": 0.01, "Vzz_axis": "towards a neighbouring O", "isotope": "121Sb", "quadrupole_coupling_size_MHz": 200, "highest_NQR_line_MHz": 60.1}, "O1": {"Vzz_1e21_V_per_m2": 3.11, "asymmetry": 0.0, "isotope": "17O", "quadrupole_coupling_size_MHz": 1.93, "highest_NQR_line_MHz": 0.578}, "O2": {"Vzz_1e21_V_per_m2": 9.47, "asymmetry": 0.62, "isotope": "17O", "quadrupole_coupling_size_MHz": 5.86, "highest_NQR_line_MHz": 1.65}, "O3": {"Vzz_1e21_V_per_m2": 8.53, "asymmetry": 0.26, "isotope": "17O", "quadrupole_coupling_size_MHz": 5.28, "highest_NQR_line_MHz": 1.56}}}, "ground_state": {"method": "r²SCAN+U", "program": "dft", "energy_above_hull_meV_per_atom": 0, "magnetic_order": "ferrimagnetic", "kind_of_order_is_decided_in_this_method": false}, "notes_on_the_results": {"notes": ["Among the atoms of Sb, Vzz lies along 3 different directions.", "By Löwdin's projections, Sb's p orbital along the axis of Vzz holds 0.59 electrons, and the two across it 0.59 each on average. These counts move charge from anions to cations, so they compare only between sites with like neighbours, and to about 0.03 electron. In our tests an imbalance of under 0.2 electron followed the gradient poorly.", "Where the asymmetry is near 1, Vzz's sign and axis say little.", "The remaining notes are on the crystal's structure and ground state.", "The magnetic order is undecided, since the lowest states are too close to rank with confidence."]}, "run_times": {"this_property": ["r²SCAN+U single point with electric field gradients (22 atoms, 6×6×6 k-mesh, spin-polarised): 20 s on 16 vCPUs (AMD EPYC).", "r²SCAN+U single point (22 atoms, 6×6×6 k-mesh, spin-polarised): 29 s on 16 vCPUs (AMD EPYC).", "Together these used 13 vCPU-minutes."]}}